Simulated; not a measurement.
{"formula": "ScNb2C2", "space_group": "C2/c", "property": "electric field gradients and quadrupole couplings", "method": {"name": "r²SCAN", "program": "dft", "known_error": "In our tests on 74 crystals, 83 quadrupole couplings of various elements lay typically 10% from the measured ones, and within 25% four times in five, though small ones can be far off."}, "notes": ["The gradients are for atoms at rest. Vzz is the tensor's principal value of largest size. A coupling is the size of eQVzz/h, for the isotope's tabulated quadrupole moment Q (Stone, IAEA, INDC(NDS)-0833, 2021). A site's number counts its element's sites in the structure's order."], "caution": "Some of these results are doubtful; see the notes after them.", "values": {"sites": {"Sc": {"Vzz_1e21_V_per_m2": -1.29, "asymmetry": 0.74, "isotope": "45Sc", "quadrupole_coupling_size_MHz": 6.86, "highest_NQR_line_MHz": 1.39}, "Nb1": {"Vzz_1e21_V_per_m2": -6.52, "asymmetry": 0.97, "Vzz_axis": "towards a neighbouring C", "isotope": "93Nb", "quadrupole_coupling_size_MHz": 50.4, "highest_NQR_line_MHz": 7.73}, "Nb2": {"Vzz_1e21_V_per_m2": 21.0, "asymmetry": 0.07, "Vzz_axis": "at 88° to its shortest bond (to C)", "isotope": "93Nb", "quadrupole_coupling_size_MHz": 163, "highest_NQR_line_MHz": 27.1}, "C": {"Vzz_1e21_V_per_m2": -0.95, "asymmetry": 0.66}}}, "structure": {"cell": {"a": 5.553, "b": 9.539, "c": 5.561, "beta": 110.42}, "sites": [["Sc", "4e", 0, 0.0814, 0.25], ["Nb", "4e", 0, 0.4401, 0.25], ["Nb", "4e", 0, 0.7559, 0.25], ["C", "8f", 0.2396, 0.4132, 0.002]], "relaxed_in": "r²SCAN", "starting_structure": "a calculated one from the Alexandria database"}, "ground_state": {"method": "r²SCAN", "program": "dft", "energy_above_hull_meV_per_atom": 57, "magnetic_order": "none"}, "notes_on_the_results": {"notes": ["By Löwdin's projections, Nb1's d orbitals hold 4.04 electrons, and dxy + dx²−y² − (dxz + dyz)/2 − dz² is +0.01, with z along the axis of Vzz; Nb2's d orbitals hold 4.08 electrons, and dxy + dx²−y² − (dxz + dyz)/2 − dz² is −0.07, with z along the axis of Vzz. These counts move charge from anions to cations, so they compare only between sites with like neighbours, and to about 0.03 electron. A positive imbalance makes Vzz more positive, but uneven p orbitals, which aren't counted, often outweigh it.", "At Sc and C, a coarser mesh of k-points may change the gradient by up to a quarter, or by 0.04 × 10²¹ V/m² where it is small.", "Where the asymmetry is near 1, Vzz's sign and axis say little."]}, "run_times": {"this_property": ["r²SCAN single point with electric field gradients, 2 runs (10 atoms): 16 s (1,584 k-points) and 28 s (15×15×15 k-mesh) on 16 vCPUs (AMD EPYC).", "r²SCAN single point (10 atoms, 9×9×9 k-mesh): 11 s on 16 vCPUs (AMD EPYC).", "Together these used 15 vCPU-minutes."]}}